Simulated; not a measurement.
{"formula": "Cs2MgU2Se6", "space_group": "C2/m", "property": "magnetic ground state among collinear orders", "method": {"name": "r²SCAN+rVV10", "program": "dft", "known_error": "On compounds of Ce, Yb and the actinides in our tests, it told rightly whether a magnet has a net moment or is an antiferromagnet in 29 of 41, and gave moments to 30 of 43 that have no magnetic order. Its competing phases and elements may have used any of our builds. Put on one zero, their energies agreed within 0.13 meV per atom in nine of ten, but about one magnetic run in fifty ended in another state."}, "notes": ["The moments are spins alone, and a site's is that within a sphere whose radius is about 0.4 of its atom's shortest bond.", "A label such as Se1 counts that element's sites, in the structure's order.", "The values with spin–orbit coupling rest on a further run, with no atom moved and the spins started along c. All the others leave it out. A small change in an actinide's spin doesn't show that the coupling matters little.", "The polarisation is averaged over about 0.1 eV.", "A partly filled 5f shell has several states in r²SCAN, and a calculation can end in one that is up to 0.1 eV per atom above the lowest, with another gap and another ranking of the magnetic orders.", "The moments on uranium are the spins alone, without the orbital moment, which opposes the spin and is usually as large or larger. The real moments on uranium, and their order, may be quite different, or they may vanish.", "The ground state's two gaps alone don't show whether spin–orbit coupling has inverted the bands.", "r²SCAN+rVV10 can give a metal moments that are too large, or that the real one lacks, and can choose the wrong order."], "caution": "Some of these results are doubtful; see the notes after them.", "values": {"magnetic_order": "ferromagnetic", "kind_of_order_is_decided_in_this_method": false, "net_moment_μB_per_formula_unit": 4.0, "magnetisation_T": 0.13, "site_moments_μB": {"U": 2.03, "Se1": -0.08, "Se2": -0.08}, "spin_polarisation_at_fermi_level_percent": 100, "whole_band_gap_of_the_insulating_spin_eV": 2.79, "with_spin_orbit": {"sizes_of_spin_moments_μB": {"U": 1.88}, "net_spin_moment_μB_per_formula_unit": 3.78}, "without_it_on_the_same_k_points": {"sizes_of_spin_moments_μB": {"U": 2.03}, "net_spin_moment_μB_per_formula_unit": 4.0}, "list_of_orders": [{"order": "spins opposed in none of the U–U pairs at 4.10 Å, none at 4.11 Å and all at 8.81 Å", "energy_meV_per_magnetic_atom": 0.0}, {"order": "parallel spins", "energy_meV_per_magnetic_atom": 0}, {"order": "spins opposed in none of the U–U pairs at 4.10 Å, half at 4.11 Å and none at 8.81 Å", "energy_meV_per_magnetic_atom": 12.4}, {"order": "spins opposed in none of the U–U pairs at 4.10 Å, half at 4.11 Å and all at 8.81 Å", "energy_meV_per_magnetic_atom": 12.4}, {"order": "spins opposed in all of the U–U pairs at 4.10 Å, none at 4.11 Å and all at 8.81 Å", "energy_meV_per_magnetic_atom": 18.0}]}, "structure": {"cell": {"a": 7.128, "b": 12.305, "c": 8.808, "beta": 105.49}, "sites": [["Cs", "4g", 0, 0.1651, 0], ["Mg", "2c", 0, 0, 0.5], ["U", "4h", 0, 0.3335, 0.5], ["Se", "4i", 0.2712, 0, 0.3199], ["Se", "8j", 0.2266, 0.1661, 0.6825]], "relaxed_in": "r²SCAN+rVV10", "starting_structure": "a calculated one from the Alexandria database"}, "ground_state": {"method": "r²SCAN+rVV10", "program": "dft", "energy_above_hull_meV_per_atom": 18}, "notes_on_the_results": {"notes": ["By their coarse meshes of k-points, the list's energies can be several meV off.", "The magnetic order is undecided, since the lowest states are too close to rank with confidence. One of them has opposed spins and no net moment, and the values are for another.", "This is the lowest state found from 14 collinear starts. The list's distances and energies, per U, are from rougher runs with fewer k-points, on the structure relaxed from parallel spins. With the full k-points, and relaxed only where that promised a gain, the best other state lies within 0.1 meV per U of it. The list leaves out further states, from +15.5 up.", "It is a half-metal, with its gap in the minority spin. r²SCAN puts the filled 5f levels of uranium too high and the empty ones too low, which can close a gap, and then makes its magnetic order and spin polarisation unreliable."]}}